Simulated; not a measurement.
{"formula": "CeBr4", "space_group": "P2/c", "property": "spin–orbit splittings at the band edges", "method": {"name": "r²SCAN with spin–orbit coupling", "program": "dft", "known_error": "In our tests on 11 semiconductors with no atom heavier than tellurium, r²SCAN's split-off energies were typically 5% under the measured ones (in Carrier and Wei, arXiv:cond-mat/0403409), while its gaps are usually too narrow, and its spin splittings have had only one test against measurement (Sakano et al., arXiv:1205.3005)."}, "notes": ["The bands, and so the gap, were made self-consistent with spin–orbit coupling, with no atom moved.", "The crystal has an inversion, which with time reversal keeps every level twofold, so no band's spins are split.", "Coordinates of k are in the reciprocal axes of the conventional cell.", "The remaining notes are on the crystal's structure and ground state.", "r²SCAN leaves the 4f electron of trivalent Ce at the Fermi level, which can make an insulator a metal. A partly filled 4f shell has several states in r²SCAN, and a calculation can end in one that is up to 0.1 eV per atom above the lowest.", "The gap of a halide in r²SCAN+rVV10 is typically 25 to 35% too narrow, by our tests."], "caution": "The crystal's structure or ground state is in some doubt; see the notes after the results.", "structure": {"cell": {"a": 6.864, "b": 7.798, "c": 7.017, "beta": 110.84}, "sites": [["Ce", "2e", 0, 0.1654, 0.25], ["Br", "4g", 0.2423, 0.1144, -0.001], ["Br", "4g", 0.264, 0.384, 0.5011]], "relaxed_in": "r²SCAN+rVV10", "starting_structure": "a calculated one from the Alexandria database"}, "values": {"r²SCAN_gap_without_the_coupling_eV": 1.2, "r²SCAN_gap_with_the_coupling_eV": 1.07, "valence_top_at": "near k = (0.21, 0, −0.33)", "conduction_bottom_at": "near k = (0.21, 0, −0.33)", "valence_spin_splitting_meV": 0, "valence_spin_splitting_coefficient_α_eV_Å": 0, "conduction_spin_splitting_meV": 0, "conduction_spin_splitting_coefficient_α_eV_Å": 0}, "ground_state": {"method": "r²SCAN+rVV10", "program": "dft", "energy_above_hull_meV_per_atom": 52, "magnetic_order": "none"}, "notes_on_the_results": {"notes": ["Without the coupling, neither edge is a threefold level that lies clear of the other bands, so no split-off energy is given.", "The remaining notes are on the crystal's structure and ground state.", "The crystal lies 52 meV per atom above another structure of this formula, one built by analogy with a form of ThBr₄, in space group I4_1/a.", "Its Ce comes out tetravalent, with no moment, which is doubtful in a compound without N, O, F or Cl: in our tests Ce was trivalent in all 30 such compounds that had a gap and a measured structure, though most of their formulas ask for that. So the real crystal, if it exists, may have moments on Ce, and then a narrower gap or none, whatever the method's usual error."]}, "run_times": {"this_property": ["r²SCAN single point, 2 runs (10 atoms): 16 s (36 k-points) and 26 s (120 k-points) on 4 vCPUs (Intel Xeon).", "r²SCAN single point with band energies (10 atoms, 36 k-points, bands at 77 k-points): 12 s on 16 vCPUs (Intel Xeon).", "r²SCAN single point with band energies (10 atoms, 36 k-points, bands at 24 k-points): 18 s on 4 vCPUs (Intel Xeon).", "r²SCAN+SOC single point with band energies (10 atoms, 36 k-points, with a search for the band edges over many further k-points): 10 s on 16 vCPUs (Intel Xeon).", "Together these used 9.9 vCPU-minutes."]}}